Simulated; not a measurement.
{"formula": "MgIrGa", "space_group": "I4mm", "property": "orbital make-up of the electronic states", "method": {"name": "r²SCAN, with Löwdin's projections of the states", "program": "our DFT code", "known_error": "In our tests on 61 crystals, our DFT code and VASP agreed within 0.05 eV on a centre and 1 point on a share nine times in ten, but another choice of orbitals often changes a share by 10 to 60% of itself, and typically moves a centre by 0.1 eV, or by 0.3 for an early metal's d and 0.7 for a metal's p."}, "notes": ["Our DFT code projects the states on free atoms' orbitals, made orthogonal by Löwdin's method, and our own script averages over energy, so counts and shares are approximate.", "A shell's centre is the mean energy of the middle 80% of its filled states, over all its element's atoms, and its marks are the means around their 10% and 90% points. Its count includes its share of the bonds, so a formally empty shell has one too.", "Energies are from the Fermi level, and states are counted down to −12 eV, or −17 for Ga 4s and Ga 4p. A shell may have gaps between its marks, so its centre is a mean and needn't be a level. Weight in a distant band can pull a mark far out, and the centre too.", "Densities of states are of both spins, and are converged to about 5%, except beside narrow peaks and in dips. Those at the Fermi level are averaged over about 0.1 eV, so beside a steep edge they take in its tail.", "The rest of the states lies in shells that aren't named, such as most elements' outer s, or in no orbital, as between the atoms. Most metals' empty p shells aren't projected on, so their neighbours' counts and shares take in part of that weight.", "These states are calculated without spin–orbit coupling, which would split Ir 5d."], "structure": {"cell": {"a": 3.162, "c": 9.08}, "sites": [["Mg", "2a", 0, 0, 0], ["Ir", "2a", 0, 0, 0.3264], ["Ga", "2a", 0, 0, 0.6843]], "relaxed_in": "r²SCAN", "starting_structure": "a calculated one from the Alexandria database"}, "values": {"filled_shells": {"Ir 5d": {"electrons_per_atom": 8.3, "centre_eV": -3.17, "lower_mark_eV": -5.3, "upper_mark_eV": -1.7}, "Ga 4s": {"electrons_per_atom": 1.3, "centre_eV": -7.15, "lower_mark_eV": -10.0, "upper_mark_eV": -1.6}, "Ga 4p": {"electrons_per_atom": 2.6, "centre_eV": -4.05, "lower_mark_eV": -7.9, "upper_mark_eV": -0.9}}, "states_at_the_fermi_level_per_eV_per_atom": 0.33, "mean_states_per_eV_per_atom_in_ranges_from_the_fermi_level": {"−1.5 to 0 eV": 0.29, "−0.3 to 0 eV": 0.19, "0 to 0.3 eV": 0.54, "0 to 1.5 eV": 0.32}, "shares_at_the_fermi_level_percent": {"Ir 5d": 66, "Ga 4p": 19, "Ga 4s": 6, "the rest": 9}, "states_at_the_fermi_level_per_eV_per_atom_of_its_element": {"Ir 5d": 0.65, "Ga 4s": 0.061, "Ga 4p": 0.19}}, "ground_state": {"method": "r²SCAN", "program": "our DFT code", "energy_above_hull_meV_per_atom": 89, "magnetic_order": "none"}, "notes_on_the_results": {"notes": ["Within 1.5 eV of the Fermi level the density of states, per eV and atom and averaged over about 0.1 eV, is highest (0.59) at +0.20 eV. It stays above half of that from −0.03 to +0.58 eV. Within 1.5 eV of the Fermi level it is lowest (0.17) at −0.15 eV.", "The remaining notes are on the crystal's structure and ground state.", "Another structure of this formula, one from Alexandria in space group I2_12_12_1, lies 59 meV per atom below the crystal."]}, "run_times": {"this_property": ["Our DFT code, r²SCAN single point with density of states (3 atoms, 12×12×12 k-mesh, 22×22×22 k-mesh for the density of states): 35 s on 4 vCPUs (AMD EPYC)."]}}